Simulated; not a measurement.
{"formula": "C6H6ClNO2S", "space_group": "Cc", "property": "Bader charges", "method": {"name": "r²SCAN+rVV10, with Bader's analysis of the density", "program": "our DFT code", "known_error": "In our tests on over 100 crystals, our DFT code's and VASP's mean charges of an element differed by 0.01 e in the median, and by about 0.3 e at most, in perchlorates, where our DFT code's match a calculation with all the electrons."}, "notes": ["Sites are numbered by element in the order of the structure's list, and are given only where an element's atoms differ by 0.05 e or more.", "A Bader charge is not an oxidation state: in a salt it's usually smaller, and in an alloy it also counts how the atoms share the space.", "Our own script averages the atoms' charges, and gives any maximum of the density on a bond between two like atoms of a non-metal or metalloid to those atoms.", "The remaining notes are on the crystal's structure and ground state.", "In a crystal of molecules, the gap in r²SCAN+rVV10 was typically 35 to 45% narrower than by G₀W₀ in our tests."], "values": {"mean_charges_e": {"C": -0.02, "H": 0.23, "O": -1.4, "N": -1.48, "S": 3.24, "Cl": -0.23}, "charges_of_unlike_sites_e": {"C1": 0.0, "C2": -0.01, "C3": -0.17, "C4": -0.02, "C5": 0.06, "C6": 0.03, "H1": 0.5, "H2": 0.09, "H3": 0.5, "H4": 0.1, "H5": 0.09, "H6": 0.1}, "mean_basin_volumes_Å3": {"C": 10.8, "H": 5.2, "O": 17.1, "N": 17.2, "S": 5.5, "Cl": 30.3}}, "structure": {"cell": {"a": 7.021, "b": 14.392, "c": 7.429, "beta": 92.93}, "sites": [["C", "4a", 0, 0.0423, 0], ["C", "4a", -0.0002, 0.0539, 0.4891], ["C", "4a", 0.1602, 0.0927, 0.9555], ["C", "4a", 0.1605, 0.1001, 0.4338], ["C", "4a", 0.3217, 0.0456, 0.9015], ["C", "4a", 0.322, 0.0506, 0.3905], ["H", "4a", 0.0589, 0.2596, 0.7018], ["H", "4a", 0.1628, 0.1751, 0.4228], ["H", "4a", 0.3032, 0.2556, 0.73], ["H", "4a", 0.3768, 0.4208, 0.5441], ["H", "4a", 0.3749, 0.4073, 0.024], ["H", "4a", 0.4479, 0.0864, 0.3484], ["O", "4a", 0.3077, 0.2436, 0.0988], ["O", "4a", 0.4592, 0.2637, 0.5275], ["N", "4a", 0.1762, 0.2652, 0.788], ["S", "4a", 0.1503, 0.2152, 0.9789], ["Cl", "4a", 0.0253, 0.3948, 0.3463]], "relaxed_in": "r²SCAN+rVV10", "starting_structure": "a measured one from the Crystallography Open Database"}, "ground_state": {"method": "r²SCAN+rVV10", "program": "our DFT code", "energy_above_hull_meV_per_atom": 291, "magnetic_order": "none"}, "notes_on_the_results": {"notes": ["The basins leave out 2% of the cell, where the density is under 0.001 electrons per bohr³.", "The remaining notes are on the crystal's structure and ground state.", "Its volume ends 6% smaller than in the measured structure from which it began. The calculation leaves out thermal and zero-point expansion."]}, "run_times": {"this_property": ["Our DFT code, r²SCAN+rVV10 single point with Bader charges (34 atoms, 108 k-points): 27 s on 16 vCPUs (AMD EPYC)."]}}